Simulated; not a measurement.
{"formula": "C12H12Br4O2", "space_group": "C2/c", "property": "band gap under pressure", "method": {"name": "r²SCAN+rVV10, from cells of slightly less and more volume with the shape and atoms relaxed, at 0 K", "program": "dft", "known_error": "In our tests of r²SCAN on nine mostly stiff crystals without moments, the gap's dE/d ln V was on average 1.0 eV from the measured one and its dE/dP 7 meV per GPa, though a soft crystal's error per GPa can be many times that."}, "notes": ["Its molecules, chains or layers are only weakly bound to one another, so the modulus, and any slope per GPa, is rough.", "The remaining notes are on the crystal's structure and ground state.", "In a crystal of molecules, the gap in r²SCAN+rVV10 was typically 35 to 45% narrower than by G₀W₀ in our tests."], "caution": "Some of these results are doubtful; see the notes after them.", "values": {"gap_slope_with_pressure_meV_per_GPa": -37.1, "gap_slope_with_log_volume_eV": 0.45, "least_direct_gap_slope_with_log_volume_eV": 0.36, "hydrostatic_bulk_modulus_GPa": 12.2}, "structure": {"cell": {"a": 17.263, "b": 12.45, "c": 7.271, "beta": 115.03}, "sites": [["C", "8f", 0.0428, 0.0484, 0.268], ["C", "8f", 0.0431, 0.1474, 0.7675], ["C", "8f", 0.048, 0.3505, 0.807], ["C", "8f", 0.0842, 0.0487, 0.7845], ["C", "8f", 0.0923, 0.2493, 0.7813], ["C", "8f", 0.1783, 0.3198, 0.6299], ["H", "8f", 0.0754, 0.4218, 0.7717], ["H", "8f", 0.0762, 0.1239, 0.2838], ["H", "8f", 0.1546, 0.2433, 0.9128], ["H", "8f", 0.1675, 0.4047, 0.6507], ["H", "8f", 0.189, 0.3114, 0.4934], ["H", "8f", 0.2355, 0.2925, 0.7613], ["O", "8f", 0.1063, 0.2559, 0.6027], ["Br", "8f", 0.0769, 0.3673, 0.1011], ["Br", "8f", 0.2009, 0.0452, 0.8292]], "relaxed_in": "r²SCAN+rVV10", "starting_structure": "a measured one from the Crystallography Open Database"}, "ground_state": {"method": "r²SCAN+rVV10", "program": "dft", "energy_above_hull_meV_per_atom": 233, "band_gap_eV": 3.52, "magnetic_order": "none"}, "notes_on_the_results": {"notes": ["With 2% less and more volume (steps of 0.02 in ln V), and the shape and atoms relaxed, the pressure changes by +0.27 and −0.22 GPa, which is a bulk modulus of 12.2 GPa. Each 1% of volume changes a by 0.35%, b by 0.19% and c by 0.54%, and the angles too.", "The r²SCAN+rVV10 gap changes by −7 meV when squeezed and by +11 meV when stretched, so dE/d ln V is 0.45 eV and dE/dP is −37.1 meV per GPa.", "The least direct gap changes by −6 meV when squeezed and by +9 meV when stretched, so its dE/d ln V is 0.36 eV and its dE/dP is −29.8 meV per GPa.", "A slope of under 1 eV in the volume is within the method's error, so even its sign is unsure.", "The remaining notes are on the crystal's structure and ground state.", "Its volume ends 5% smaller than in the measured structure from which it began. The calculation leaves out thermal and zero-point expansion."]}, "run_times": {"this_property": ["r²SCAN+rVV10 relaxation in a fixed cell, 9 runs (60 atoms, 72 k-points): from 28 s (2 steps) to 3.0 min (9 steps) on 16 vCPUs, summing to 13 min.", "r²SCAN+rVV10 single point with band energies, 3 runs (60 atoms, 18 k-points, bands at 28 k-points): 13 to 27 s each on 16 vCPUs (Intel Xeon), summing to 56 s.", "Together these used 3.6 vCPU-hours."]}}